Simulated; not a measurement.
{"formula": "BaTi3(BO3)4", "space_group": "C2", "property": "magnetic ground state among collinear orders", "method": {"name": "r²SCAN+U (U = 1.4 eV on Ti)", "program": "dft", "known_error": "On oxides and halides with a U in our tests, it told rightly whether a magnet has a net moment or is an antiferromagnet in 158 of 184, missed measured ordered moments by 0.3 μB on average, and gave an order to 10 of 11 that really have none. Its competing phases and elements may have used any of our builds. Put on one zero, their energies agreed within 0.13 meV per atom in nine of ten, but about one magnetic run in fifty ended in another state."}, "notes": ["The moments are spins alone, and a site's is that within a sphere whose radius is about 0.4 of its atom's shortest bond.", "A label such as Ti2 counts that element's sites, in the structure's order.", "A U can give moments to a compound with one d electron that really has none, as it does the metal SrVO₃, and VO₂, whose ions really pair.", "With a U, an order of the d orbitals can distort a crystal far more than it really does."], "caution": "Some of these results are doubtful; see the notes after them.", "structure": {"cell": {"a": 7.783, "b": 9.63, "c": 6.251, "beta": 112.01}, "sites": [["Ba", "2a", 0, 0, 0], ["Ti", "2a", 0, 0.4415, 0], ["Ti", "4c", 0.2253, 0.7708, 0.5589], ["B", "2b", 0, 0.0514, 0.5], ["B", "2b", 0, 0.4935, 0.5], ["B", "4c", 0.2194, 0.7168, 0.0628], ["O", "2b", 0, 0.6349, 0.5], ["O", "2b", 0, 0.9065, 0.5], ["O", "4c", 0.0603, 0.4209, 0.346], ["O", "4c", 0.104, 0.1196, 0.4014], ["O", "4c", 0.1806, 0.5758, 0.0287], ["O", "4c", 0.1835, 0.7886, 0.224], ["O", "4c", 0.1988, 0.2825, 0.0749]], "relaxed_in": "r²SCAN+U (U = 1.4 eV on Ti)", "starting_structure": "a calculated one from the Alexandria database"}, "values": {"magnetic_order": "antiferromagnetic", "kind_of_order_is_decided_in_this_method": false, "net_moment_μB_per_formula_unit": 0.0, "site_moments_μB": {"Ti2": [0.67, -0.67]}, "list_of_orders_from_another_structure_or_filling": [{"order": "parallel spins", "energy_meV_per_magnetic_atom": 0}, {"order": "spins opposed in none of the Ti–Ti pairs at 3.23 Å and 2/3 at 4.56 Å", "energy_meV_per_magnetic_atom": 2.9}, {"order": "spins opposed in 1/3 of the Ti–Ti pairs at 3.23 Å and 1/3 at 4.56 Å", "energy_meV_per_magnetic_atom": 16.3}, {"order": "spins opposed in 1/3 of the Ti–Ti pairs at 3.23 Å and all at 4.56 Å", "energy_meV_per_magnetic_atom": 16.9}, {"order": "spins opposed in all of the Ti–Ti pairs at 3.23 Å and 1/3 at 4.56 Å", "energy_meV_per_magnetic_atom": 66}]}, "ground_state": {"method": "r²SCAN+U", "program": "dft", "energy_above_hull_meV_per_atom": 38}, "notes_on_the_results": {"notes": ["By their coarse meshes of k-points, the list's energies can be several meV off.", "The runs in the list of orders had another structure, spin state or filling of the orbitals than the ground state, so their energies don't measure the coupling of its spins.", "The crystal's relaxation began in space group R32 with 20 atoms in the primitive cell, and didn't keep that symmetry.", "The magnetic order is undecided, since the lowest states are too close to rank with confidence. One of them has a net moment of 1.0 μB per formula unit, and the values are for another. Spins are opposed in all of the Ti2–Ti2 pairs at 3.30 Å and in all at 4.60 Å.", "This is the lowest state found from 11 collinear starts. The list's distances and energies, per magnetic atom, are from rougher runs with fewer k-points, on the structure to which parallel spins first relaxed. The order that ends lowest has all at 3.23 Å and all at 4.56 Å opposed. With the two compared states relaxed and with the full k-points, this state lies 1.3 meV per magnetic atom below parallel spins. The comparison of the orders leaves out another run of the search, which is ferrimagnetic, with a net 1.0 μB per formula unit, and lies 0.1 meV per magnetic atom above this state, though it has 38% of this state's k-points and is from another build of the DFT code. The list leaves out further states, from +24 up. The atoms that count as magnetic here are 2/3 of the Ti.", "This order ends lower than any in the list, after a relaxation that strains the crystal by up to 1.3% and shifts atoms by up to 0.09 Å.", "Parallel spins gain 42 meV per magnetic atom when they are relaxed from this order's own structure. The comparison of the orders is with that state.", "The electrons with a U may settle in several states, and this is the lowest that a search found in this cell. The orbitals with a U have less symmetry than the starting structure, and the atoms were free to follow."]}}